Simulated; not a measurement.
{"subject": "A step of wet etching: the Ge–Ge bond of Ge(OH)₂–Ge on an edge of a ten-atom cage cut from germanium and capped with H, as on a (100) face, attacked in water by water, with 3 further water molecules", "context": "The cluster is a free molecule that stands for one site of germanium, with no lattice to hold it. The etchant is met in rinses and every aqueous bath. Clusters and etchants are crossed systematically, so this needn't be a workable etch, and one step's rate isn't a film's etch rate.", "cluster_smiles": "[OH][Ge:1]1([OH])[GeH]2[GeH2][GeH]3[GeH2][GeH]([GeH2]2)[GeH2][GeH:2]1[GeH2]3", "etchant_smiles": "[OH2:3]", "numbered_atoms": "1 is the centre, 2 leaves it, and 3 or an atom like it attacks. Protons on N, O, S and halogens are free to move, so the names are of the starting forms.", "total_charge": 0, "method": {"search": "A learned potential (OrbMol-v2), with a correction for the solvent that we fitted to DFT, searched at random for the complexes, intermediates and saddles, with protons passing directly or by way of the other molecules. It kept only paths on which the named etchant breaks the named bond, though a water may bind the centre too, and which leave the cluster's other bonds whole. So an attack by another of the molecules, on another bond or on a capping group may be faster. Most of that search ran on a quicker network that we taught to copy the potential, which then refined the lowest. All structures are closed shells, so no path by way of radicals, or of the solid's own electrons and holes, was searched.", "structures_and_vibrations": "B3LYP-D4 in PySCF, in a C-PCM continuum of water with SMD's radii (but at least 2 Å for metals), then converged the lowest candidates, followed each saddle downhill to both its ends by relaxations in short steps, and gave the vibrations, by differences of its forces. Its basis is def2-SVP on H to F, and def2-TZVP on heavier atoms without the main groups' f functions, with diffuse functions on N, chalcogens and halogens. Every structure, vibration and energy here is from DFT or beyond. ", "energies": "Final energies are single points by PySCF, in the def2-TZVPD basis with density fitting, in SMD's continuum of water at 25 °C, with SMD18's radii for Br and I and at least 2 Å for each metal. Elements past Kr have def2's scalar-relativistic core potentials, and there is no other relativity, no spin–orbit coupling and no counterpoise correction. The second continuum is C-PCM, with 1.2 times the van der Waals radii (1.32 Å for H, and at least 2.4 Å for metals) and no surface tensions. The values in a vacuum are on the same structures. There most ions with two or more negative charges don't bind their last electrons, which only the basis holds in.", "charges_and_bond_orders": "Charges, Wiberg's bond orders (both in intrinsic atomic orbitals) and frontier levels are ωB97M-V's in SMD. Atoms are numbered by their lines in that point's own structure, and angles are in degrees.", "free_energies": "A free energy adds to each method's energy the zero-point and thermal terms of a rigid rotor and harmonic oscillator, with Grimme's free-rotor entropy for soft modes, at 1 mol/L. Each state is the lowest arrangement that was found for it, with no symmetry number or entropy of conformers, so values are for one bond. Changes of conformer and of hydrogen bonds, the moves of protons away from an intermediate's centre or within the reactants' and products' complexes, and a metal's uptake of water are all taken to be fast.", "barriers_and_rates": "The barrier is the largest rise in free energy along the path, from the separate reactants, their complex, or any intermediate that is reached before that rise's top. B3LYP-D4, with estimated thermal terms, judges which minima off the path are so reached. But where such a minimum seemed deep enough to raise the barrier, and its way in lay within about 30 kJ/mol of that top, ωB97M-V at 25 °C settles it for all methods. Every method's barrier is along the path that is lowest by ωB97M-V, which needn't be its own lowest. Rates are Eyring's, with no tunnelling or recrossing. The continuum is that of pure water at 25 °C at every temperature, which is a rough stand-in for a hot or concentrated bath, and its own entropy is counted in the energy. Bringing molecules together costs a gas's entropy here, so a barrier from the separate reactants probably grows too fast with temperature, by roughly 15 kJ/mol in 100 K, and these rates give no reliable activation energy."}, "known_errors": "These calculations missed their check against measurements, in every method. On 31 measured rates of molecules in water, ωB97M-V's barriers are 13 kJ/mol (17%) off on average, which is over a hundredfold in rate. It orders 49 of 53 clearly different pairs of molecules' rates rightly, but its differences are about as far off as the measured ones are large. Against 19 etch rates of Si, Ge and their compounds, each taken as one site's barrier, it's 27 kJ/mol (30%) off, and orders only 16 of 21 clear pairs rightly, so it doesn't predict selectivities. Its 22 activation energies are 30 kJ/mol (51%) too low on average. No molecule tested an oxidation, fluoride's attack on Si, or any bond of Si or Ge but Si–O, and nothing tested HfO₂, ZrO₂, a low-k film or any III–V compound but AlN. For bonds of Ge, ωB97M-V rightly makes SiGe slower than Si in TMAH, but with a barrier 40 kJ/mol (46%) too high. That of Ge in H₂O₂ is 57 (83%) too high, which wrongly makes it slower than Si there, though it really etches far faster. In our own tests, three new searches in place of the one, with an earlier and less thorough way of following them up, moved 102 barriers by 4 kJ/mol (6%) on average, 13 of them by over 10, and by at most 26. Converging and vibrating the structures again in a triple-zeta basis on every atom moved 21 smaller cases' barriers by 1.2 kJ/mol (1.4%) on average, and by at most 4. The forces leave out the grid's response. Adding it, on a finer grid, moved 34 structures' free energies by 0.3 kJ/mol on average (0.4% of a typical barrier), and by at most 3.", "separate_reactants": {"about": "The zero of every level is the cluster alone at 1 mol/L, and the etchant together with its waters at 13.8 mol/L, which is pure water's 55.3 shared among such clusters, each in the continuum.", "cluster": {"centre": "Ge2", "centre's_charge": 0.94, "centre's_neighbours": [{"atoms": "Ge2–Ge11", "group": "GeH(Ge)(Ge), which leaves", "length_ang": 2.446, "bond_order": 0.92, "charge": -0.0}, {"atoms": "Ge2–O1", "group": "OH", "length_ang": 1.838, "bond_order": 0.74, "charge": -0.89, "hydrogen_bonds_accepted": 0, "angle_from_the_leaving_atom": 111}, {"atoms": "Ge2–O3", "group": "OH", "length_ang": 1.838, "bond_order": 0.74, "charge": -0.89, "hydrogen_bonds_accepted": 0, "angle_from_the_leaving_atom": 111}, {"atoms": "Ge2–Ge4", "group": "GeH(Ge)(Ge)", "length_ang": 2.438, "bond_order": 0.95, "charge": 0.03, "angle_from_the_leaving_atom": 116}], "highest_filled_eV": -8.68, "lowest_empty_eV": 0.854}, "etchant_with_its_waters": {"molecules": "4 H₂O", "highest_filled_eV": -11.552}}, "mechanism": "direct: no adduct of the new group was found to lie on the path", "lowest_path_found": [{"point": "the reactants' complex", "molecules": "Ge₁₀H₁₆O₂ + 4 H₂O", "free_energy_at_25_C_kJ_per_mol": {"ωB97M-V": 8.2, "PBE0-D3(BJ)": 3.6, "r²SCAN-D4": 3.2, "LC-ωPBE-D3(BJ)": 7.2, "ωB97M-V in C-PCM": 9.8}, "energy_without_thermal_terms_by_ωB97M-V_kJ_per_mol": -46.4, "centre": "Ge2", "centre's_charge": 0.91, "centre's_neighbours": [{"atoms": "Ge2–Ge11", "group": "GeH(Ge)(Ge), which leaves", "length_ang": 2.441, "bond_order": 0.94, "charge": 0.02}, {"atoms": "Ge2–O1", "group": "OH", "length_ang": 1.839, "bond_order": 0.73, "charge": -0.85, "hydrogen_bonds_accepted": 1, "angle_from_the_leaving_atom": 106}, {"atoms": "Ge2–O3", "group": "OH", "length_ang": 1.838, "bond_order": 0.73, "charge": -0.85, "hydrogen_bonds_accepted": 1, "angle_from_the_leaving_atom": 111}, {"atoms": "Ge2–Ge4", "group": "GeH(Ge)(Ge)", "length_ang": 2.441, "bond_order": 0.94, "charge": 0.02, "angle_from_the_leaving_atom": 116}]}, {"point": "held point 1", "what": "No lower saddle was found for this part, in which Ge2–O15 forms and Ge2–Ge11 breaks. In its place this is the structure relaxed with Ge2–Ge11 held apart, from which DFT falls to the bonded side when it's let go.", "force_left_on_that_bond_eV_per_ang": 0.05, "free_energy_at_25_C_kJ_per_mol": {"ωB97M-V": 129.7, "PBE0-D3(BJ)": 129.0, "r²SCAN-D4": 120.9, "LC-ωPBE-D3(BJ)": 153.7, "ωB97M-V in C-PCM": 130.4}, "energy_without_thermal_terms_by_ωB97M-V_kJ_per_mol": 84.7, "centre": "Ge2", "centre's_charge": 1.32, "centre's_neighbours": [{"atoms": "Ge2–Ge11", "group": "GeH(Ge)(Ge), which leaves", "length_ang": 3.998, "bond_order": 0, "charge": -0.38}, {"atoms": "Ge2–O1", "group": "OH", "length_ang": 1.81, "bond_order": 0.75, "charge": -0.83, "hydrogen_bonds_accepted": 1, "angle_from_the_leaving_atom": 85}, {"atoms": "Ge2–O3", "group": "OH", "length_ang": 1.788, "bond_order": 0.8, "charge": -0.88, "hydrogen_bonds_accepted": 0, "angle_from_the_leaving_atom": 56}, {"atoms": "Ge2–Ge4", "group": "GeH(Ge)(Ge)", "length_ang": 2.45, "bond_order": 0.9, "charge": 0.03, "angle_from_the_leaving_atom": 90}, {"atoms": "Ge2–O15", "group": "OH₂", "length_ang": 1.898, "bond_order": 0.57, "charge": -0.69, "hydrogen_bonds_accepted": 0, "angle_from_the_leaving_atom": 154}]}, {"point": "intermediate 1", "what": "an intermediate with the bond broken and a new group on the centre", "molecules": "Ge₁₀H₁₈O₃ + 3 H₂O", "free_energy_at_25_C_kJ_per_mol": {"ωB97M-V": 123.2, "PBE0-D3(BJ)": 118.1, "r²SCAN-D4": 109.7, "LC-ωPBE-D3(BJ)": 144.4, "ωB97M-V in C-PCM": 126.0}, "energy_without_thermal_terms_by_ωB97M-V_kJ_per_mol": 73.0, "centre": "Ge2", "centre's_charge": 1.33, "centre's_neighbours": [{"atoms": "Ge2–Ge11", "group": "GeH(Ge)(Ge), which leaves", "length_ang": 4.299, "bond_order": 0, "charge": -0.4}, {"atoms": "Ge2–O1", "group": "OH", "length_ang": 1.793, "bond_order": 0.81, "charge": -0.86, "hydrogen_bonds_accepted": 0, "angle_from_the_leaving_atom": 146}, {"atoms": "Ge2–O3", "group": "OH", "length_ang": 1.795, "bond_order": 0.78, "charge": -0.83, "hydrogen_bonds_accepted": 1, "angle_from_the_leaving_atom": 48}, {"atoms": "Ge2–Ge4", "group": "GeH(Ge)(Ge)", "length_ang": 2.448, "bond_order": 0.91, "charge": 0.03, "angle_from_the_leaving_atom": 84}, {"atoms": "Ge2–O13", "group": "OH₂", "length_ang": 1.919, "bond_order": 0.54, "charge": -0.7, "hydrogen_bonds_accepted": 0, "angle_from_the_leaving_atom": 92}]}, {"point": "saddle 1", "what": "Between the two ends of its descents, H17 moves from O1 to Ge11.", "unstable_mode_per_cm": "1027i", "that_mode_mostly_changes": ["O1–H17", "Ge11–H17"], "free_energy_at_25_C_kJ_per_mol": {"ωB97M-V": 125.5, "PBE0-D3(BJ)": 118.9, "r²SCAN-D4": 105.6, "LC-ωPBE-D3(BJ)": 138.4, "ωB97M-V in C-PCM": 126.0}, "energy_without_thermal_terms_by_ωB97M-V_kJ_per_mol": 82.9, "centre": "Ge2", "centre's_charge": 1.33, "centre's_neighbours": [{"atoms": "Ge2–Ge11", "group": "GeH(Ge)(Ge), which leaves", "length_ang": 4.104, "bond_order": 0, "charge": -0.24}, {"atoms": "Ge2–O1", "group": "OH₂", "length_ang": 1.857, "bond_order": 0.64, "charge": -0.74, "hydrogen_bonds_accepted": 0, "angle_from_the_leaving_atom": 46}, {"atoms": "Ge2–O3", "group": "OH", "length_ang": 1.812, "bond_order": 0.74, "charge": -0.83, "hydrogen_bonds_accepted": 1, "angle_from_the_leaving_atom": 82}, {"atoms": "Ge2–Ge4", "group": "GeH(Ge)(Ge)", "length_ang": 2.45, "bond_order": 0.91, "charge": 0.04, "angle_from_the_leaving_atom": 87}, {"atoms": "Ge2–O13", "group": "OH", "length_ang": 1.811, "bond_order": 0.76, "charge": -0.83, "hydrogen_bonds_accepted": 1, "angle_from_the_leaving_atom": 146}], "other_changing_bonds": [{"atoms": "O1–H17", "length_ang": 1.21, "bond_order": 0.41}, {"atoms": "Ge11–H17", "length_ang": 1.894, "bond_order": 0.48}]}, {"point": "the products' complex", "molecules": "Ge₁₀H₁₈O₃ + 3 H₂O", "free_energy_at_25_C_kJ_per_mol": {"ωB97M-V": 23.7, "PBE0-D3(BJ)": 33.0, "r²SCAN-D4": 22.2, "LC-ωPBE-D3(BJ)": 28.5, "ωB97M-V in C-PCM": 34.4}, "energy_without_thermal_terms_by_ωB97M-V_kJ_per_mol": -20.8, "centre": "Ge2", "centre's_charge": 1.34, "centre's_neighbours": [{"atoms": "Ge2–Ge11", "group": "GeH₂(Ge)(Ge), which leaves", "length_ang": 5.444, "bond_order": 0, "charge": 0.15}, {"atoms": "Ge2–O1", "group": "OH", "length_ang": 1.829, "bond_order": 0.7, "charge": -0.84, "hydrogen_bonds_accepted": 1}, {"atoms": "Ge2–O3", "group": "OH", "length_ang": 1.785, "bond_order": 0.82, "charge": -0.89, "hydrogen_bonds_accepted": 0}, {"atoms": "Ge2–Ge4", "group": "GeH(Ge)(Ge)", "length_ang": 2.44, "bond_order": 0.91, "charge": 0.01}, {"atoms": "Ge2–O13", "group": "OH", "length_ang": 1.821, "bond_order": 0.7, "charge": -0.83, "hydrogen_bonds_accepted": 1}]}], "barrier": {"at_25_C_kJ_per_mol": {"ωB97M-V": 129.7, "PBE0-D3(BJ)": 129.0, "r²SCAN-D4": 120.9, "LC-ωPBE-D3(BJ)": 153.7, "ωB97M-V in C-PCM": 130.4}, "range_over_the_methods_kJ_per_mol": 32.8, "that_range_as_percent_of_ωB97M-V's_barrier": 25, "by_ωB97M-V_it_runs": "from the separate reactants to held point 1", "its_parts_by_ωB97M-V_kJ_per_mol": {"energy_in_a_vacuum": 110.6, "the_continuum": -25.9, "zero_point_energy": 0.3, "thermal_enthalpy": -0.6, "minus_T_times_entropy": 45.3}, "the_same_rise_by_the_structures'_B3LYP-D4_kJ_per_mol": 139.1}, "rates": [{"celsius": 25, "barrier_by_ωB97M-V_kJ_per_mol": 129.7, "log10_of_the_rate_per_second_in_pure_water": {"ωB97M-V": -9.9, "PBE0-D3(BJ)": -9.8, "r²SCAN-D4": -8.4, "LC-ωPBE-D3(BJ)": -14.1, "ωB97M-V in C-PCM": -10.1}}, {"celsius": 80, "barrier_by_ωB97M-V_kJ_per_mol": 139.2, "log10_of_the_rate_per_second_in_pure_water": {"ωB97M-V": -7.7, "PBE0-D3(BJ)": -7.6, "r²SCAN-D4": -6.4, "LC-ωPBE-D3(BJ)": -11.3, "ωB97M-V in C-PCM": -7.8}}, {"celsius": 160, "barrier_by_ωB97M-V_kJ_per_mol": 153.3, "log10_of_the_rate_per_second_in_pure_water": {"ωB97M-V": -5.5, "PBE0-D3(BJ)": -5.4, "r²SCAN-D4": -4.5, "LC-ωPBE-D3(BJ)": -8.4, "ωB97M-V in C-PCM": -5.6}}], "another_path": {"mechanism": "direct: no adduct of the new group was found to lie on the path", "points": ["the reactants' complex", {"point": "saddle 2", "what": "Between the two ends of its descents, Ge2–O13 forms, Ge2–Ge11 breaks and H38 moves from O13 to O16.", "unstable_mode_per_cm": "63i", "that_mode_mostly_changes": ["Ge2–Ge11"], "free_energy_at_25_C_kJ_per_mol": {"ωB97M-V": 133.1, "PBE0-D3(BJ)": 124.4, "r²SCAN-D4": 115.2, "LC-ωPBE-D3(BJ)": 151.3, "ωB97M-V in C-PCM": 122.8}, "energy_without_thermal_terms_by_ωB97M-V_kJ_per_mol": 76.3, "centre": "Ge2", "centre's_charge": 1.24, "centre's_neighbours": [{"atoms": "Ge2–Ge11", "group": "GeH(Ge)(Ge), which leaves", "length_ang": 3.207, "bond_order": 0.24, "charge": -0.36}, {"atoms": "Ge2–O1", "group": "OH", "length_ang": 1.834, "bond_order": 0.7, "charge": -0.82, "hydrogen_bonds_accepted": 1, "angle_from_the_leaving_atom": 80}, {"atoms": "Ge2–O3", "group": "OH", "length_ang": 1.859, "bond_order": 0.66, "charge": -0.85, "hydrogen_bonds_accepted": 1, "angle_from_the_leaving_atom": 167}, {"atoms": "Ge2–Ge4", "group": "GeH(Ge)(Ge)", "length_ang": 2.453, "bond_order": 0.9, "charge": 0.03, "angle_from_the_leaving_atom": 89}, {"atoms": "Ge2–O13", "group": "OH", "length_ang": 1.848, "bond_order": 0.67, "charge": -0.8, "hydrogen_bonds_accepted": 1, "angle_from_the_leaving_atom": 79}], "other_changing_bonds": [{"atoms": "O13–H38", "length_ang": 1.541, "bond_order": 0.18}, {"atoms": "O16–H38", "length_ang": 1.029, "bond_order": 0.65}]}, {"point": "intermediate 2", "what": "an intermediate with the bond broken and a new group on the centre", "molecules": "Ge₁₀H₁₇O₃⁻ + H₃O⁺ + 2 H₂O", "free_energy_at_25_C_kJ_per_mol": {"ωB97M-V": 123.3, "PBE0-D3(BJ)": 117.6, "r²SCAN-D4": 107.0, "LC-ωPBE-D3(BJ)": 143.7, "ωB97M-V in C-PCM": 125.2}, "energy_without_thermal_terms_by_ωB97M-V_kJ_per_mol": 66.8, "centre": "Ge2", "centre's_charge": 1.33, "centre's_neighbours": [{"atoms": "Ge2–Ge11", "group": "GeH(Ge)(Ge), which leaves", "length_ang": 3.963, "bond_order": 0, "charge": -0.38}, {"atoms": "Ge2–O1", "group": "OH", "length_ang": 1.817, "bond_order": 0.74, "charge": -0.83, "hydrogen_bonds_accepted": 1, "angle_from_the_leaving_atom": 149}, {"atoms": "Ge2–O3", "group": "OH", "length_ang": 1.828, "bond_order": 0.71, "charge": -0.83, "hydrogen_bonds_accepted": 1, "angle_from_the_leaving_atom": 77}, {"atoms": "Ge2–Ge4", "group": "GeH(Ge)(Ge)", "length_ang": 2.451, "bond_order": 0.91, "charge": 0.02, "angle_from_the_leaving_atom": 89}, {"atoms": "Ge2–O13", "group": "OH", "length_ang": 1.821, "bond_order": 0.72, "charge": -0.82, "hydrogen_bonds_accepted": 1, "angle_from_the_leaving_atom": 56}]}, {"point": "saddle 3", "what": "Between the two ends of its descents, H17 moves from O1 to Ge11 and H39 moves from O14 to O1.", "unstable_mode_per_cm": "1020i", "that_mode_mostly_changes": ["O1–H17", "Ge11–H17"], "free_energy_at_25_C_kJ_per_mol": {"ωB97M-V": 123.6, "PBE0-D3(BJ)": 116.8, "r²SCAN-D4": 103.5, "LC-ωPBE-D3(BJ)": 136.5, "ωB97M-V in C-PCM": 124.6}, "energy_without_thermal_terms_by_ωB97M-V_kJ_per_mol": 84.0, "centre": "Ge2", "centre's_charge": 1.33, "centre's_neighbours": [{"atoms": "Ge2–Ge11", "group": "GeH(Ge)(Ge), which leaves", "length_ang": 4.079, "bond_order": 0, "charge": -0.24}, {"atoms": "Ge2–O1", "group": "OH₂", "length_ang": 1.849, "bond_order": 0.65, "charge": -0.74, "hydrogen_bonds_accepted": 0, "angle_from_the_leaving_atom": 46}, {"atoms": "Ge2–O3", "group": "OH", "length_ang": 1.819, "bond_order": 0.73, "charge": -0.83, "hydrogen_bonds_accepted": 1, "angle_from_the_leaving_atom": 82}, {"atoms": "Ge2–Ge4", "group": "GeH(Ge)(Ge)", "length_ang": 2.45, "bond_order": 0.91, "charge": 0.04, "angle_from_the_leaving_atom": 88}, {"atoms": "Ge2–O13", "group": "OH", "length_ang": 1.812, "bond_order": 0.76, "charge": -0.83, "hydrogen_bonds_accepted": 1, "angle_from_the_leaving_atom": 143}], "other_changing_bonds": [{"atoms": "O1–H17", "length_ang": 1.208, "bond_order": 0.42}, {"atoms": "O1–H39", "length_ang": 1.032, "bond_order": 0.65}, {"atoms": "Ge11–H17", "length_ang": 1.894, "bond_order": 0.48}, {"atoms": "O14–H39", "length_ang": 1.547, "bond_order": 0.18}], "other_imaginary_modes_counted_as_real_per_cm": ["12i"]}, "the products' complex"], "barrier_at_25_C_kJ_per_mol": {"ωB97M-V": 133.1, "PBE0-D3(BJ)": 124.4, "r²SCAN-D4": 115.2, "LC-ωPBE-D3(BJ)": 151.3, "ωB97M-V in C-PCM": 125.2}}, "net_reaction": {"about": "That bond's reaction with the neutral reagent, between separate molecules in the continuum with no explicit water, each at 1 mol/L but for water, which is pure. Against eight measured equilibria, ωB97M-V's net reactions are 28 kJ/mol (109%) too favourable for the four in which HF replaces a borate's OH, and 6 (47%) off on average for the rest.", "smiles": "O + [OH][Ge]1([OH])[GeH]2[GeH2][GeH]3[GeH2][GeH]([GeH2]2)[GeH2][GeH]1[GeH2]3 >> [OH][Ge]([OH])([OH])[GeH]1[GeH2][GeH]2[GeH2][GeH2][GeH2][GeH]([GeH2]2)[GeH2]1", "free_energy_at_25_C_kJ_per_mol": {"ωB97M-V": 18.5, "PBE0-D3(BJ)": 28.2, "r²SCAN-D4": 16.5, "LC-ωPBE-D3(BJ)": 24.4, "ωB97M-V in C-PCM": 23.8}, "energy_without_thermal_terms_by_ωB97M-V_kJ_per_mol": -5.0}, "other_saddles_or_held_points": {"about": "These are the structures' own B3LYP-D4 energies, with no thermal terms, above the reactants' complex. None is on the paths above.", "list": [{"between": ["the reactants' complex", "an adduct"], "is_a_saddle": true, "energy_kJ_per_mol": 94.2, "changing_bonds_ang": ["Ge–O 2.10", "O–H 1.07", "O–H 1.24", "O–H 1.19", "O–H 1.44"]}, {"between": ["intermediate 2", "an adduct"], "is_a_saddle": true, "energy_kJ_per_mol": 142.1, "changing_bonds_ang": ["Ge–Ge 3.43"]}, {"between": ["intermediate 2", "intermediate 1"], "is_a_saddle": true, "energy_kJ_per_mol": 145.4, "changing_bonds_ang": ["O–H 1.26", "O–H 1.15"]}]}, "starts_in_the_search": 8875, "doubts": ["Some of these results are doubtful; see the notes after them."], "series": ["M(OH)₂–M′ in a ten-atom cage, as on a (100) face, in which what changes is the elements", "Ge(OH)₂–Ge on an edge of a ten-atom cage cut from germanium and capped with H, as on a (100) face with each etchant"], "structures_ang": {"the separate cluster": ["O 0.744 -0.581 3.675", "Ge 0.853 0.469 2.171", "O 1.845 1.927 2.690", "Ge 2.193 -0.751 0.541", "Ge 2.429 0.721 -1.391", "Ge 0.223 1.347 -2.233", "Ge -1.005 -0.670 -2.850", "Ge -1.283 -2.104 -0.893", "Ge 0.916 -2.745 -0.048", "Ge -2.550 -0.899 0.813", "Ge -1.373 1.151 1.421", "Ge -1.037 2.571 -0.536", "H 0.051 -0.264 4.275", "H 1.291 2.597 3.122", "H 3.566 -1.108 1.164", "H 3.226 -0.008 -2.500", "H 3.242 1.978 -0.998", "H 0.399 2.252 -3.482", "H -0.246 -1.434 -3.964", "H -2.391 -0.291 -3.429", "H -2.064 -3.385 -1.290", "H 0.780 -3.665 1.190", "H 1.682 -3.548 -1.129", "H -2.745 -1.781 2.070", "H -3.961 -0.553 0.277", "H -2.090 1.910 2.567", "H -0.287 3.861 -0.125", "H -2.409 3.004 -1.109"], "the reactants' complex": ["O -1.631 1.213 1.461", "Ge -0.693 -0.114 0.599", "O -1.394 -1.679 1.261", "Ge 1.661 -0.074 1.243", "Ge 2.746 -1.888 0.023", "Ge 2.379 -1.600 -2.375", "Ge 3.287 0.557 -3.072", "Ge 2.149 2.362 -1.884", "Ge 2.509 2.097 0.518", "Ge -0.230 2.296 -2.433", "Ge -1.167 0.138 -1.782", "Ge -0.004 -1.691 -2.902", "O -0.739 1.053 4.078", "O -3.949 -1.746 0.204", "O -4.286 0.819 1.114", "O -1.289 -1.628 3.961", "H -1.356 1.251 2.410", "H -2.310 -1.807 0.912", "H 1.783 -0.254 2.777", "H 2.186 -3.248 0.503", "H 4.264 -1.888 0.327", "H 3.108 -2.742 -3.136", "H 3.113 0.737 -4.600", "H 4.808 0.608 -2.784", "H 2.731 3.729 -2.334", "H 1.798 3.225 1.304", "H 4.020 2.203 0.837", "H -0.422 2.512 -3.955", "H -0.992 3.436 -1.713", "H -2.697 0.075 -2.018", "H -0.609 -3.044 -2.457", "H -0.210 -1.582 -4.433", "H -0.882 0.073 4.116", "H 0.221 1.153 3.980", "H -3.799 -1.655 -0.749", "H -4.156 -0.827 0.510", "H -4.729 0.844 1.975", "H -3.330 1.009 1.307", "H -0.560 -2.203 4.238", "H -1.331 -1.719 2.972"], "held point 1": ["O -1.753 1.872 0.521", "Ge -0.734 1.226 -0.828", "O 0.758 2.202 -0.688", "Ge -0.806 -1.185 -1.254", "Ge -2.132 -2.047 0.611", "Ge -0.684 -2.578 2.498", "Ge 0.909 -4.203 1.609", "Ge 2.575 -2.991 0.300", "Ge 1.484 -1.965 -1.635", "Ge 3.599 -1.280 1.722", "Ge 2.035 0.635 1.995", "Ge 0.412 -0.595 3.444", "O -2.089 4.595 0.483", "O -0.738 1.042 -4.516", "O -1.508 2.138 -2.303", "O -1.462 4.657 -2.134", "H -2.490 1.280 0.750", "H 1.287 1.842 0.075", "H -1.607 -1.202 -2.581", "H -2.882 -3.296 0.087", "H -3.199 -0.970 0.930", "H -1.589 -3.276 3.554", "H 1.617 -4.963 2.761", "H 0.175 -5.276 0.763", "H 3.601 -3.999 -0.295", "H 1.361 -2.975 -2.804", "H 2.284 -0.756 -2.177", "H 4.086 -2.056 2.990", "H 4.928 -0.878 1.009", "H 2.799 1.279 3.244", "H -0.782 0.313 3.885", "H 0.967 -1.124 4.807", "H -1.994 3.617 0.586", "H -1.431 4.977 1.083", "H -0.734 0.091 -4.311", "H -1.359 1.134 -5.257", "H -1.453 3.181 -2.290", "H -1.231 1.766 -3.211", "H -0.570 5.015 -2.263", "H -1.652 4.754 -1.159"], "intermediate 1": ["O 3.041 -2.576 0.716", "Ge 1.806 -1.400 0.162", "O 0.336 -2.310 0.644", "Ge 2.077 0.986 0.639", "Ge 1.164 1.304 2.889", "Ge -1.095 2.226 2.884", "Ge -1.075 4.127 1.351", "Ge -0.971 3.267 -0.932", "Ge 1.263 2.329 -1.241", "Ge -2.769 1.645 -1.290", "Ge -2.383 -0.449 -0.007", "Ge -2.770 0.565 2.228", "O 1.885 -1.727 -1.727", "O 0.258 -4.873 -0.341", "O -0.315 -0.889 -2.751", "O 1.975 -4.205 -2.303", "H 3.928 -2.183 0.759", "H -0.487 -1.801 0.410", "H 3.626 1.040 0.680", "H 1.253 -0.061 3.613", "H 2.154 2.258 3.603", "H -1.339 2.740 4.333", "H 0.119 5.069 1.655", "H -2.361 4.974 1.536", "H -1.044 4.460 -1.930", "H 1.407 1.488 -2.530", "H 2.303 3.474 -1.348", "H -2.815 1.404 -2.831", "H -4.078 2.448 -1.001", "H -3.866 -1.010 -0.168", "H -2.748 -0.501 3.368", "H -4.138 1.292 2.434", "H 1.049 -1.367 -2.203", "H 1.968 -2.731 -1.975", "H -0.637 -5.062 -0.664", "H 0.207 -3.963 0.045", "H -0.246 0.038 -3.034", "H -0.880 -0.857 -1.944", "H 1.358 -4.567 -1.609", "H 2.841 -4.602 -2.119"], "saddle 1": ["O -0.961 1.952 -0.051", "Ge 0.770 1.822 -0.711", "O 1.734 1.733 0.821", "Ge 1.070 -0.004 -2.316", "Ge -1.127 -0.853 -2.994", "Ge -1.876 -2.910 -1.900", "Ge 0.028 -4.332 -1.355", "Ge 1.486 -3.116 0.182", "Ge 2.661 -1.495 -1.206", "Ge 0.262 -2.057 2.021", "Ge -1.703 -0.695 1.386", "Ge -3.050 -2.363 0.173", "O 1.126 3.534 -1.181", "O -1.161 3.669 1.873", "O 0.574 5.457 0.719", "O 0.486 1.931 3.263", "H -1.306 0.924 0.488", "H 2.423 1.050 0.777", "H 1.735 0.751 -3.493", "H -1.005 -1.067 -4.523", "H -2.145 0.293 -2.786", "H -2.789 -3.627 -2.933", "H -0.485 -5.644 -0.708", "H 0.818 -4.742 -2.624", "H 2.565 -4.085 0.744", "H 3.633 -0.601 -0.396", "H 3.485 -2.186 -2.318", "H -0.074 -3.225 2.996", "H 1.320 -1.211 2.791", "H -2.436 -0.647 2.786", "H -3.323 -3.706 0.910", "H -4.456 -1.820 -0.210", "H -0.636 3.130 2.511", "H 0.781 3.762 -2.060", "H 1.386 5.634 1.218", "H -0.545 4.383 1.573", "H 0.015 1.099 3.429", "H 0.837 4.815 0.018", "H -1.079 2.670 0.675", "H 0.962 1.779 2.412"], "the products' complex": ["O -1.918 0.930 -2.024", "Ge -1.837 0.653 -0.218", "O -3.185 1.654 0.389", "Ge -1.988 -1.679 0.486", "Ge -1.122 -3.088 -1.307", "Ge 1.314 -3.025 -1.343", "Ge 2.142 -3.766 0.829", "Ge 1.525 -2.144 2.543", "Ge -0.900 -1.902 2.660", "Ge 2.647 -0.010 2.130", "Ge 3.577 0.096 -0.124", "Ge 2.076 -0.758 -1.846", "O -0.375 1.581 0.346", "O -2.843 4.280 -0.309", "O -0.298 4.255 0.814", "O -2.167 3.512 -2.889", "H 4.860 -0.770 -0.146", "H -3.091 2.616 0.151", "H -3.518 -1.868 0.636", "H -1.725 -2.600 -2.646", "H -1.638 -4.525 -1.058", "H 1.817 -3.986 -2.451", "H 1.552 -5.157 1.169", "H 3.682 -3.925 0.789", "H 1.982 -2.671 3.930", "H -1.512 -3.155 3.333", "H -1.290 -0.682 3.527", "H 1.677 1.167 2.373", "H 3.804 0.155 3.148", "H 4.012 1.545 -0.459", "H 2.796 -0.737 -3.217", "H 0.854 0.178 -1.981", "H -2.637 4.116 -1.259", "H 0.462 1.149 0.113", "H -0.267 3.274 0.690", "H -1.962 4.404 0.115", "H -2.075 2.558 -2.643", "H -0.272 4.389 1.773", "H -1.260 0.397 -2.501", "H -2.901 3.540 -3.520"], "saddle 2": ["O -2.132 -0.096 -1.086", "Ge -0.654 0.976 -0.913", "O -1.149 2.049 -2.348", "Ge 1.597 0.195 -1.498", "Ge 3.237 0.856 0.188", "Ge 3.487 -0.744 2.016", "Ge 3.693 -2.983 1.063", "Ge 1.600 -3.580 -0.048", "Ge 1.445 -2.184 -2.041", "Ge -0.337 -3.107 1.369", "Ge -0.455 -0.675 1.830", "Ge 1.468 -0.595 3.385", "O -1.001 2.311 0.317", "O -4.489 1.067 -0.426", "O -2.763 4.169 -2.274", "O -3.349 3.303 0.053", "H -2.057 -0.857 -0.486", "H -0.435 2.120 -2.999", "H 1.860 1.000 -2.805", "H 2.832 2.255 0.716", "H 4.564 1.046 -0.591", "H 4.796 -0.373 2.770", "H 4.009 -4.001 2.190", "H 4.879 -3.058 0.065", "H 1.669 -5.060 -0.520", "H 2.597 -2.472 -3.036", "H 0.121 -2.411 -2.813", "H -0.242 -4.071 2.593", "H -1.573 -3.626 0.572", "H -1.624 -0.736 2.911", "H 1.570 -1.694 4.487", "H 1.564 0.750 4.167", "H -0.838 1.950 1.207", "H -2.147 3.393 -2.408", "H -3.669 0.588 -0.722", "H -5.075 1.085 -1.199", "H -3.458 4.074 -2.943", "H -2.406 2.940 0.251", "H -3.232 3.744 -0.870", "H -3.903 2.451 -0.122"], "intermediate 2": ["O -1.081 2.496 -2.639", "Ge -0.496 1.261 -1.440", "O -1.889 0.079 -1.393", "Ge 1.705 0.258 -1.832", "Ge 3.214 0.844 0.009", "Ge 3.486 -0.826 1.780", "Ge 3.307 -3.071 0.844", "Ge 1.077 -3.287 -0.132", "Ge 1.259 -2.107 -2.257", "Ge -0.694 -2.393 1.318", "Ge -0.408 -0.104 2.279", "Ge 1.723 -0.583 3.462", "O -0.735 2.298 0.037", "O -3.845 0.494 0.434", "O -3.551 3.522 -2.171", "O -3.199 2.967 0.300", "H -0.878 2.245 -3.554", "H -1.583 -0.842 -1.351", "H 2.142 0.998 -3.122", "H 2.729 2.196 0.585", "H 4.574 1.126 -0.680", "H 4.922 -0.601 2.337", "H 3.525 -4.111 1.974", "H 4.393 -3.354 -0.226", "H 0.809 -4.781 -0.474", "H 2.435 -2.650 -3.106", "H -0.017 -2.196 -3.129", "H -0.911 -3.547 2.352", "H -1.976 -2.485 0.427", "H -1.371 -0.401 3.520", "H 1.846 -1.850 4.368", "H 2.169 0.584 4.399", "H -0.574 1.717 0.838", "H -2.658 3.195 -2.455", "H -3.135 0.244 -0.215", "H -3.549 0.128 1.282", "H -3.565 4.469 -2.380", "H -2.186 2.796 0.252", "H -3.438 3.253 -0.661", "H -3.574 2.015 0.420"], "saddle 3": ["O -0.998 1.931 0.014", "Ge 0.720 1.827 -0.660", "O 1.708 1.723 0.864", "Ge 1.077 0.040 -2.299", "Ge -1.100 -0.842 -3.000", "Ge -1.817 -2.921 -1.927", "Ge 0.108 -4.324 -1.408", "Ge 1.558 -3.107 0.136", "Ge 2.699 -1.450 -1.237", "Ge 0.330 -2.090 1.997", "Ge -1.668 -0.759 1.401", "Ge -2.990 -2.426 0.159", "O 0.877 3.562 -1.158", "O -1.215 3.614 1.952", "O 0.554 5.408 0.862", "O 0.470 1.896 3.312", "H -1.316 0.890 0.538", "H 2.354 0.997 0.826", "H 1.721 0.843 -3.456", "H -0.965 -1.041 -4.530", "H -2.140 0.284 -2.789", "H -2.724 -3.637 -2.967", "H -0.385 -5.650 -0.774", "H 0.898 -4.709 -2.685", "H 2.654 -4.067 0.680", "H 3.673 -0.560 -0.425", "H 3.515 -2.112 -2.373", "H 0.027 -3.275 2.962", "H 1.378 -1.232 2.767", "H -2.393 -0.760 2.806", "H -3.241 -3.787 0.871", "H -4.406 -1.897 -0.210", "H -0.619 4.347 1.659", "H 1.629 3.709 -1.756", "H 0.711 4.822 0.084", "H -0.674 3.082 2.585", "H 0.011 1.057 3.470", "H 0.157 6.214 0.497", "H -1.120 2.639 0.755", "H 0.944 1.762 2.456"]}, "notes_on_the_results": {"doubts": ["The highest point of the climb is held point 1, and no saddle, so the barrier is only a rough one."]}, "run_times": ["search by a learned potential (OrbMol-v2) plus a model of solvation (40 atoms): 1,367 s on 32 vCPUs (AMD EPYC).", "convergence of saddles, with the descents to their ends, by B3LYP-D4 in C-PCM water, in PySCF, 7 runs (40 atoms): 4,907 to 20,349 s each on 32 vCPUs (AMD EPYC, Intel Xeon).", "relaxation of the lowest candidates by B3LYP-D4 in C-PCM water, in PySCF, 7 runs (28 to 40 atoms): 421 to 4,706 s each on 32 vCPUs (AMD EPYC).", "vibrations by B3LYP-D4 in C-PCM water, in PySCF, 36 runs (28 to 40 atoms): 1,961 to 3,425 s each on 32 vCPUs (AMD EPYC, Intel Xeon).", "def2-TZVPD single points in PySCF, in four functionals in SMD water, and in ωB97M-V also in C-PCM and a vacuum, 10 runs (40 atoms): 1,136 to 2,267 s each on 32 vCPUs (AMD EPYC, Intel Xeon).", "search by a learned potential (OrbMol-v2) plus a model of solvation, 3 runs (12 to 31 atoms): 287 to 503 s each on 16 vCPUs (AMD EPYC, Intel Xeon).", "relaxation of the lowest candidates by B3LYP-D4 in C-PCM water, in PySCF, 2 runs (3 to 12 atoms): 17 to 133 s each on 4 vCPUs (AMD EPYC).", "vibrations by B3LYP-D4 in C-PCM water, in PySCF, 2 runs (3 to 12 atoms): 7 to 235 s each on 4 vCPUs (AMD EPYC, Intel Xeon).", "search by a learned potential (OrbMol-v2) plus a model of solvation (3 atoms): 10 s on 4 vCPUs (AMD EPYC).", "def2-TZVPD single points in PySCF, in four functionals in SMD water, and in ωB97M-V also in C-PCM and a vacuum, 2 runs (28 to 31 atoms): 839 to 1,345 s each on 16 vCPUs (AMD EPYC, Intel Xeon).", "def2-TZVPD single points in PySCF, in four functionals in SMD water, and in ωB97M-V also in C-PCM and a vacuum, 2 runs (3 to 12 atoms): 18 to 81 s each on 4 vCPUs (AMD EPYC)."]}